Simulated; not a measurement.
{"formula": "Zr4PtGa3", "space_group": "Pmm2", "property": "electric field gradients and quadrupole couplings", "method": {"name": "r²SCAN", "program": "dft", "known_error": "These runs use's own PAW data, which differ from the ground state's."}, "notes": ["The gradients are for atoms at rest. Vzz is the tensor's principal value of largest size. A coupling is the size of eQVzz/h, for the isotope's tabulated quadrupole moment Q (Stone, IAEA, INDC(NDS)-0833, 2021). A site's number counts its element's sites in the structure's order.", "Spin–orbit coupling is left out, which can move the gradients at and beside Pt. In our tests it moved some heavy elements' by next to nothing, and Bi's in Bi₂Se₃ by over half.", "We haven't compared a gradient at Pt with measurement, so the known error doesn't cover it."], "values": {"sites": {"Zr1": {"Vzz_1e21_V_per_m2": -5.42, "asymmetry": 0.15, "isotope": "91Zr", "quadrupole_coupling_size_MHz": 23.1, "highest_NQR_line_MHz": 6.89}, "Zr2": {"Vzz_1e21_V_per_m2": -1.95, "asymmetry": 0.1, "isotope": "91Zr", "quadrupole_coupling_size_MHz": 8.3, "highest_NQR_line_MHz": 2.49}, "Zr3": {"Vzz_1e21_V_per_m2": 1.09, "asymmetry": 0.38, "isotope": "91Zr", "quadrupole_coupling_size_MHz": 4.63, "highest_NQR_line_MHz": 1.35}, "Zr4": {"Vzz_1e21_V_per_m2": 3.87, "asymmetry": 0.62, "isotope": "91Zr", "quadrupole_coupling_size_MHz": 16.5, "highest_NQR_line_MHz": 4.64}, "Pt": {"Vzz_1e21_V_per_m2": -15.9, "asymmetry": 0.72, "Vzz_axis": "along c (towards a neighbouring Zr)"}, "Ga1": {"Vzz_1e21_V_per_m2": -2.08, "asymmetry": 0.73, "isotope": "69Ga", "quadrupole_coupling_size_MHz": 8.59, "highest_NQR_line_MHz": 4.66}, "Ga2": {"Vzz_1e21_V_per_m2": -2.76, "asymmetry": 0.78, "isotope": "69Ga", "quadrupole_coupling_size_MHz": 11.4, "highest_NQR_line_MHz": 6.25}, "Ga3": {"Vzz_1e21_V_per_m2": -2.2, "asymmetry": 0.69, "isotope": "69Ga", "quadrupole_coupling_size_MHz": 9.11, "highest_NQR_line_MHz": 4.9}}}, "structure": {"cell": {"a": 3.86, "b": 3.887, "c": 10.307}, "sites": [["Zr", "1a", 0, 0, 0], ["Zr", "1b", 0, 0.5, 0.2881], ["Zr", "1c", 0.5, 0, 0.4959], ["Zr", "1d", 0.5, 0.5, 0.7794], ["Pt", "1a", 0, 0, 0.7342], ["Ga", "1b", 0, 0.5, 0.5592], ["Ga", "1c", 0.5, 0, 0.2217], ["Ga", "1d", 0.5, 0.5, 0.0628]], "relaxed_in": "r²SCAN", "starting_structure": "a calculated one from the Alexandria database"}, "ground_state": {"method": "r²SCAN", "program": "dft", "energy_above_hull_meV_per_atom": 47, "magnetic_order": "none"}, "notes_on_the_results": {"notes": ["By Löwdin's projections in the DFT code, Pt's d orbitals hold 8.82 electrons, and dxy + dx²−y² − (dxz + dyz)/2 − dz² is +0.07, with z along the axis of Vzz. These counts move charge from anions to cations, so they compare only between sites with like neighbours, and to about 0.03 electron. A positive imbalance makes Vzz more positive, but uneven p orbitals, which aren't counted, often outweigh it.", "The gradient at Pt is what is left of large parts that cancel.", "At Zr1, Zr2, Zr3, Zr4, Ga1, Ga2 and Ga3, a coarser mesh of k-points may change the gradient by up to a quarter, or by 0.04 × 10²¹ V/m² where it is small."]}, "run_times": {"this_property": ["r²SCAN single point with electric field gradients (8 atoms, 2,560 k-points): 4.6 min on 4 vCPUs (Intel Xeon).", "r²SCAN single point with electric field gradients on a coarser k-mesh as a check (8 atoms, 1,152 k-points): 2.0 min on 4 vCPUs (Intel Xeon).", "r²SCAN single point (8 atoms, 616 k-points): 49 s on 4 vCPUs (AMD EPYC).", "Together these used 30 vCPU-minutes."]}}